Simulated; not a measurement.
{"formula": "Cs5InCl6", "space_group": "C2/m", "property": "effective masses", "method": {"name": "r²SCAN+rVV10 without spin–orbit coupling or phonons, as the bare bands' conductivity masses, averaged over each edge's carriers at 300 K", "program": "The DFT code and BoltzTraP2 26.3.1", "known_error": "We have no test on bands as narrow as its holes', whose masses depend strongly on the functional, and whose real carriers often hop as small polarons, while in our tests the electrons' masses of 12 semiconductors were 8% off HSE06's."}, "notes": ["A carrier's mass is the harmonic mean over directions.", "The distance to the next band is the least at one k-point, among the states within 0.1 eV of the edge.", "Spin–orbit coupling on its heavy atoms can change the masses markedly.", "Coordinates of k are in the reciprocal axes of the conventional cell.", "The remaining notes are on the crystal's structure and ground state.", "The gap of a halide in r²SCAN+rVV10 is typically 25 to 35% too narrow, by our tests."], "structure": {"cell": {"a": 8.357, "b": 14.467, "c": 8.351, "beta": 109.53}, "sites": [["Cs", "2a", 0, 0, 0], ["Cs", "4g", 0, 0.3301, 0], ["Cs", "4h", 0, 0.1656, 0.5], ["In", "2d", 0, 0.5, 0.5], ["Cl", "4i", 0.2641, 0, 0.7441], ["Cl", "8j", 0.2387, 0.341, 0.7403]], "relaxed_in": "r²SCAN+rVV10", "starting_structure": "a calculated one from the Alexandria database"}, "values": {"electron_mass_mₑ": 1.9, "electron_masses_by_direction_mₑ": {"at 9° from [10−1]": 1.4, "along b": 2.0, "at 9° from [101]": 2.9}, "electron_density_of_states_mass_mₑ": 1.9, "effective_density_of_conduction_states_at_300_K_per_cm3": 6.8e+19, "conduction_bottom_at": "zone-boundary point k = (0, 0, 0.5)", "distance_to_the_next_conduction_band_eV": 0.13, "hole_mass_mₑ": 9.0, "hole_masses_by_direction_mₑ": {"at 2° from [10−1]": 4.0, "at 2° from [101]": 18, "along b": 38}, "hole_density_of_states_mass_mₑ": 12, "effective_density_of_valence_states_at_300_K_per_cm3": 9.9e+20, "valence_top_at": "near k = (0.57, 0, 0.09)", "distance_to_the_next_valence_band_eV": 1.28}, "ground_state": {"method": "r²SCAN+rVV10", "program": "dft", "energy_above_hull_meV_per_atom": 73, "magnetic_order": "none"}, "notes_on_the_results": {"notes": ["The valence band comes within 0.02 eV of its top at the zone-boundary point k = (0, 0, 0.5) too."]}, "run_times": {"this_property": ["r²SCAN+rVV10 single point with band energies, 5 runs (12 atoms, 3×3×3 k-mesh): from 10 s (bands at 105 k-points) to 24 s (bands at 320 k-points) on 16 vCPUs (Intel Xeon), summing to 83 s.", "r²SCAN+rVV10 single point with band energies (12 atoms, 3×3×3 k-mesh, bands at 1 k-point): 11 s on 4 vCPUs (Intel Xeon).", "BoltzTraP2, band interpolation and Boltzmann transport (12 atoms, 5 bands, 380 irreducible k-points): 5 s on 4 vCPUs (AMD EPYC).", "Together these used 23 vCPU-minutes."]}}